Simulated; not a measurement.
{"formula": "La2RuPt3Ga4", "space_group": "P-4m2", "property": "orbital make-up of the electronic states", "method": {"name": "r²SCAN, with Löwdin's projections of the states", "program": "our DFT code", "known_error": "In our tests on 61 crystals, our DFT code and VASP agreed within 0.05 eV on a centre and 1 point on a share nine times in ten, but another choice of orbitals often changes a share by 10 to 60% of itself, and typically moves a centre by 0.1 eV, or by 0.3 for an early metal's d and 0.7 for a metal's p."}, "notes": ["Our DFT code projects the states on free atoms' orbitals, made orthogonal by Löwdin's method, and our own script averages over energy, so counts and shares are approximate.", "A shell's centre is the mean energy of the middle 80% of its filled states, over all its element's atoms, and its marks are the means around their 10% and 90% points. Its count includes its share of the bonds, so a formally empty shell has one too.", "Energies are from the Fermi level, and states are counted down to −12 eV, or −17 for La 5d, Ga 4s and Ga 4p. A shell may have gaps between its marks, so its centre is a mean and needn't be a level. Weight in a distant band can pull a mark far out, and the centre too.", "Densities of states are of both spins, and are converged to about 5%, except beside narrow peaks and in dips. Those at the Fermi level are averaged over about 0.1 eV, so beside a steep edge they take in its tail.", "The rest of the states lies in shells that aren't named, such as most elements' outer s, or in no orbital, as between the atoms. Most metals' empty p shells aren't projected on, so their neighbours' counts and shares take in part of that weight.", "The d shell of La is wide enough to take in part of the neighbours' states, so its weight in the filled states and at the Fermi level can be too high.", "The f shell of La is empty in the free atom, so its count is mixed in from other states, and its weight in the filled states and at the Fermi level depends much on the projection.", "These states are calculated without spin–orbit coupling, which would split Pt 5d."], "values": {"filled_shells": {"La 5d": {"electrons_per_atom": 2.0, "centre_eV": -2.82, "lower_mark_eV": -7.1, "upper_mark_eV": -0.3}, "La 4f": {"electrons_per_atom": 0.2, "centre_eV": -1.95, "lower_mark_eV": -4.8, "upper_mark_eV": -0.2}, "Ru 4d": {"electrons_per_atom": 7.5, "centre_eV": -1.87, "lower_mark_eV": -4.2, "upper_mark_eV": -0.8}, "Pt 5d": {"electrons_per_atom": 8.9, "centre_eV": -3.68, "lower_mark_eV": -5.2, "upper_mark_eV": -2.2}, "Ga 4s": {"electrons_per_atom": 1.1, "centre_eV": -6.82, "lower_mark_eV": -8.8, "upper_mark_eV": -1.8}, "Ga 4p": {"electrons_per_atom": 2.1, "centre_eV": -3.16, "lower_mark_eV": -6.4, "upper_mark_eV": -0.5}}, "states_at_the_fermi_level_per_eV_per_atom": 0.48, "mean_states_per_eV_per_atom_in_ranges_from_the_fermi_level": {"−1.5 to 0 eV": 0.56, "−0.3 to 0 eV": 0.49, "0 to 0.3 eV": 0.49, "0 to 1.5 eV": 0.52}, "shares_at_the_fermi_level_percent": {"Ga 4p": 36, "La 5d": 28, "Pt 5d": 12, "Ru 4d": 9, "La 4f": 4, "Ga 4s": 4, "the rest": 7}, "states_at_the_fermi_level_per_eV_per_atom_of_its_element": {"La 5d": 0.66, "La 4f": 0.086, "Ru 4d": 0.44, "Pt 5d": 0.2, "Ga 4s": 0.043, "Ga 4p": 0.43}}, "structure": {"cell": {"a": 4.359, "c": 10.151}, "sites": [["La", "2g", 0, 0.5, 0.2421], ["Ru", "1a", 0, 0, 0], ["Pt", "1b", 0.5, 0.5, 0], ["Pt", "2g", 0, 0.5, 0.63], ["Ga", "1c", 0.5, 0.5, 0.5], ["Ga", "1d", 0, 0, 0.5], ["Ga", "2g", 0, 0.5, 0.8776]], "relaxed_in": "r²SCAN", "starting_structure": "a calculated one from the Alexandria database"}, "ground_state": {"method": "r²SCAN", "program": "our DFT code", "energy_above_hull_meV_per_atom": 0, "magnetic_order": "none"}, "notes_on_the_results": {"notes": ["Within 1.5 eV of the Fermi level the density of states, per eV and atom and averaged over about 0.1 eV, is highest (0.68) at −1.10 eV. Within 1.5 eV of the Fermi level it is lowest (0.40) at the upper end of that range."]}, "run_times": {"this_property": ["Our DFT code, r²SCAN single point with density of states (10 atoms, 256 k-points, 1,575-point k-mesh for the density of states): 32 s on 16 vCPUs (AMD EPYC)."]}}